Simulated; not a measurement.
{"formula": "ZnRuTeO6", "space_group": "P4_2nm", "property": "electric field gradients and quadrupole couplings", "method": {"name": "r²SCAN", "program": "dft", "known_error": "In our tests on 74 crystals, none a known magnet or with a U, 83 quadrupole couplings lay typically 10% from the measured ones, but small ones can be far off, and in four salts with nearly degenerate d orbitals Fe's Mössbauer splittings were mostly 1.6 to 3 times too large."}, "notes": ["The gradients are for atoms at rest. Vzz is the tensor's principal value of largest size. A coupling is the size of eQVzz/h, for the isotope's tabulated quadrupole moment Q (Stone, IAEA, INDC(NDS)-0833, 2021). A site's number counts its element's sites in the structure's order.", "Spin–orbit coupling is left out, which can move the gradients at and beside Te. In our tests it moved some heavy elements' by next to nothing, and Bi's in Bi₂Se₃ by over half.", "The gradients are those of the magnetic state, whose order, uneven filling of the orbitals or slight distortion can give a site a gradient or an asymmetry that the structure's symmetry forbids. Where it makes a site's atoms differ, the largest is given. An NQR line leaves out the hyperfine field of that order, which would split it.", "The remaining notes are on the crystal's structure and ground state.", "The magnetic orders were compared without spin–orbit coupling, which is strong on Ru, and can change which is lowest.", "r²SCAN can choose the wrong magnetic order, or give one to a crystal that really has none."], "caution": "Some of these results are doubtful; see the notes after them.", "structure": {"cell": {"a": 4.601, "c": 9.289}, "sites": [["Zn", "2a", 0, 0, 0], ["Ru", "2a", 0, 0, 0.3343], ["Te", "2a", 0, 0, 0.6668], ["O", "4c", 0.1886, 0.1886, 0.4999], ["O", "4c", 0.198, 0.198, 0.8246], ["O", "4c", 0.2016, 0.2016, 0.168]], "relaxed_in": "r²SCAN", "starting_structure": "a calculated one from the Alexandria database"}, "values": {"sites": {"Zn": {"Vzz_1e21_V_per_m2": 1.97, "asymmetry": 0.59, "Vzz_axis": "at right angles to c", "isotope": "67Zn", "quadrupole_coupling_size_MHz": 5.82, "highest_NQR_line_MHz": 1.65}, "Ru": {"Vzz_1e21_V_per_m2": 17.1, "asymmetry": 0.06, "isotope": "101Ru", "quadrupole_coupling_size_MHz": 191, "highest_NQR_line_MHz": 57.1}, "Te": {"Vzz_1e21_V_per_m2": 4.55, "asymmetry": 0.79}, "O1": {"Vzz_1e21_V_per_m2": -10.6, "asymmetry": 0.9, "isotope": "17O", "quadrupole_coupling_size_MHz": 6.54, "highest_NQR_line_MHz": 1.76}, "O2": {"Vzz_1e21_V_per_m2": 11.7, "asymmetry": 0.93, "isotope": "17O", "quadrupole_coupling_size_MHz": 7.26, "highest_NQR_line_MHz": 1.94}, "O3": {"Vzz_1e21_V_per_m2": 12.1, "asymmetry": 0.71, "isotope": "17O", "quadrupole_coupling_size_MHz": 7.49, "highest_NQR_line_MHz": 2.08}}}, "ground_state": {"method": "r²SCAN", "program": "dft", "energy_above_hull_meV_per_atom": 0, "magnetic_order": "antiferromagnetic"}, "notes_on_the_results": {"notes": ["Where the asymmetry is near 1, Vzz's sign and axis say little.", "The remaining notes are on the crystal's structure and ground state.", "Without a U, the gap in r²SCAN of a compound with moments on an open d shell can be several times too narrow."]}, "run_times": {"this_property": ["r²SCAN single point with electric field gradients (36 atoms, 100 k-points, spin-polarised): 49 s on 16 vCPUs (AMD EPYC)."]}}